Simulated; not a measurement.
{"formula": "ScHfTaO6", "space_group": "P4_2nm", "property": "electronic permittivity and Born charges", "method": {"name": "HSE06 perturbation theory, with the ions held, on the structure from r²SCAN", "program": "dft", "known_error": "In our tests of HSE06 on 19 crystals without moments, the electronic permittivity was typically 2% from the measured one, and at worst 35% too low."}, "notes": ["The indices and the reflectance, at normal incidence, hold well below the gap and above the vibrations, and the polarisability is by Clausius and Mossotti's relation. A single permittivity is a mean over directions, and the single index and the reflectance follow from the mean electronic permittivity. The principal indices are listed lowest first, and the birefringence is their spread.", "Tensors have x along a and y in the plane of a and b, and a Born tensor is that of the atom at its site's listed position, with a row for each direction of the field. An element's sites are numbered in the structure's order.", "The structure's stability wasn't tested in HSE06.", "The values leave out spin–orbit coupling.", "The remaining notes are on the crystal's structure and ground state.", "In a wide-gap oxide of Ti, V, Nb, Ta, Mo or W, the gap in r²SCAN is typically 0 to 15% below the measured edge of absorption, by our tests."], "structure": {"cell": {"a": 4.789, "c": 9.481}, "sites": [["Sc", "2a", 0, 0, 0], ["Hf", "2a", 0, 0, 0.3329], ["Ta", "2a", 0, 0, 0.6671], ["O", "4c", 0.1904, 0.1904, 0.5073], ["O", "4c", 0.1931, 0.1931, 0.8248], ["O", "4c", 0.2046, 0.2046, 0.1698]], "relaxed_in": "r²SCAN", "starting_structure": "a calculated one from the Alexandria database"}, "values": {"electronic_permittivity": 4.31, "refractive_index": 2.08, "principal_refractive_indices": [2.04, 2.04, 2.149], "birefringence": 0.109, "reflectance_below_the_gap": 0.123, "electronic_polarisability_Å3_per_formula_unit": 13.6, "electronic_permittivity_tensor": [[4.16, 0, 0], [0, 4.16, 0], [0, 0, 4.62]], "born_charges_e": [{"site": "Sc", "mean": 4.19, "tensor": [[4.01, -0.49, 0], [-0.49, 4.01, 0], [0, 0, 4.57]]}, {"site": "Hf", "mean": 5.6, "tensor": [[5.34, -0.6, 0], [-0.6, 5.34, 0], [0, 0, 6.12]]}, {"site": "Ta", "mean": 6.86, "tensor": [[6.53, -0.73, 0], [-0.73, 6.53, 0], [0, 0, 7.51]]}, {"site": "O1", "mean": -2.73, "tensor": [[-2.37, -1.07, 0.28], [-1.07, -2.37, 0.28], [0.26, 0.26, -3.47]]}, {"site": "O2", "mean": -2.79, "tensor": [[-2.65, -1.31, -0.51], [-1.31, -2.65, -0.51], [-0.42, -0.42, -3.06]]}, {"site": "O3", "mean": -2.8, "tensor": [[-2.92, -1.6, 0.25], [-1.6, -2.92, 0.25], [0.22, 0.22, -2.57]]}]}, "ground_state": {"method": "r²SCAN", "program": "dft", "energy_above_hull_meV_per_atom": 29, "magnetic_order": "none"}, "run_times": {"this_property": ["HSE06 single point (18 atoms, 18 k-points): 11 s on 16 vCPUs (AMD EPYC).", "HSE06 DFPT permittivity and Born charges with their ground state (18 atoms, 18 k-points, further k-points of its own for the field's response): 76 s on 16 vCPUs (AMD EPYC).", "Together these used 23 vCPU-minutes."]}}